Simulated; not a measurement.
{"formula": "GeSe2", "space_group": "P2_1/c", "property": "self-trapping of a carrier as a small polaron", "of": {"carrier": "hole"}, "method": {"name": "r²SCAN+rVV10 supercell at one k-point, searched from several distortions in PBEsol, with the carrier's self-interaction avoided by taking its energy from an orbital of the distorted, neutral cell and its forces from a run with a twentieth of it, and corrected for the cell's size", "program": "VASP 6.6.1, with our DFT code for the permittivities, and pydefect 0.10.1 for the correction", "known_error": "In 34 cases in oxides and halides, of which only three were free holes, it agreed with measurement on whether a carrier traps itself."}, "notes": ["A starting distortion around a single atom was calculated for Se, and for no other element. A lower state may have been missed, since the starting structures covered three of the eight sites of Se.", "The remaining notes are on the crystal's structure and ground state.", "A real form can lie above another if it is made at high pressure or temperature. DFT can also misrank two forms, as r²SCAN puts rutile above anatase, and hcp Co above bcc.", "The gap in r²SCAN+rVV10 is typically 20 to 30% too narrow, by our tests."], "caution": "The crystal's structure or ground state is in some doubt; see the notes after the results.", "values": {"trapping_energy_eV": 0.0}, "structure": {"cell": {"a": 7.035, "b": 16.937, "c": 11.844, "beta": 90.84}, "sites": [["Ge", "4e", 0.1708, 0.1492, 0.2772], ["Ge", "4e", 0.1592, 0.5005, 0.2994], ["Ge", "4e", 0.342, 0.1537, 0.7216], ["Ge", "4e", 0.326, 0.6903, 0.2269], ["Se", "4e", 0.0824, 0.6605, 0.0948], ["Se", "4e", 0.1585, 0.2449, 0.1334], ["Se", "4e", 0.174, 0.0223, 0.1927], ["Se", "4e", 0.2296, 0.116, 0.9019], ["Se", "4e", 0.2774, 0.0358, 0.6195], ["Se", "4e", 0.326, 0.6775, 0.791], ["Se", "4e", 0.3278, 0.6071, 0.3863], ["Se", "4e", 0.4259, 0.1705, 0.4034]], "relaxed_in": "r²SCAN+rVV10", "starting_structure": "a calculated one from the Materials Project"}, "ground_state": {"method": "r²SCAN+rVV10", "program": "our DFT code", "energy_above_hull_meV_per_atom": 9, "magnetic_order": "none"}, "notes_on_the_results": {"notes": ["The supercell has 96 atoms, and its images lie 13.7 Å apart. In that cell, at one mean-value k-point, away from Γ, VASP relaxed five starting distortions with PBEsol, and then with r²SCAN+rVV10 the three lowest that stayed localised and the likeliest that didn't. In r²SCAN+rVV10, at that k-point, the undistorted cell's highest filled orbital is 95% on Se, counting only what lies within spheres about the atoms. The hole's level is the energy of the highest filled orbital of the distorted, neutral cell.", "A localised hole is only metastable, and costs 0.08 eV more than a free one at the valence-band top. So the trapping energy is given as 0, though that cost is within this method's error. Its level lies 0.05 eV above that edge, and the distortion costs 0.13 eV.", "The carrier is shared by two Se, which close from 3.92 to 3.80 Å and hold 28% and 15% of its orbital.", "These energies already include pydefect's correction for the cell's small size, mostly for the ions' polarisation beyond it. It lowers the hole's energy by 0.05 eV and deepens its level by 0.09 eV, but those parts depend on the supercell, and only the totals belong to the crystal. The correction uses a high-frequency permittivity of 4.9 to 6.6 by axis, and a static permittivity of 5.4 to 9.5 by axis.", "The remaining notes are on the crystal's structure and ground state.", "The crystal lies 9 meV per atom above another structure of this formula, one from the Materials Project in space group I-42d, whose strongest bonds, judged by their lengths, form a three-dimensional network."]}, "run_times": {"this_property": ["Our DFT code, r²SCAN single point (48 atoms, 8 k-points): 43 s on 4 vCPUs (AMD EPYC 9R45).", "Our DFT code, r²SCAN single point (48 atoms, 36 k-points): 36 s on 16 vCPUs (AMD EPYC).", "Our DFT code, r²SCAN single point with band energies, 3 runs (48 atoms, 8 k-points): from 37 s (bands at 10 k-points) to 62 s (bands at 27 k-points) on 16 vCPUs (Intel Xeon), summing to 2.5 min.", "Our DFT code, r²SCAN DFPT Γ-point phonons, permittivity and Born charges with their ground state (48 atoms, 12 k-points, 30-point k-mesh for the density and further k-points of its own for the field's response): 30 min on 16 vCPUs (Intel Xeon).", "pydefect, finite-size charge corrections, 9 runs: 2 to 4 s each on 4 vCPUs (AMD EPYC), summing to 29 s."]}}